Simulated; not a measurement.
{"formula": "Rb2KZrOF5", "space_group": "I4mm", "property": "effective masses", "method": {"name": "r²SCAN without spin–orbit coupling or phonons, as the bare bands' conductivity masses, averaged over each edge's carriers at 300 K", "program": "The DFT code and BoltzTraP2 26.3.1", "known_error": "We have no test on bands as narrow as its holes', whose masses depend strongly on the functional, and whose real carriers often hop as small polarons, while in our tests the electrons' masses of 12 semiconductors were 8% off HSE06's."}, "notes": ["A carrier's mass is the harmonic mean over directions.", "The distance to the next band is the least at one k-point, among the states within 0.1 eV of the edge.", "Values are capped at 50 mₑ. A heavier mass is only rough, and the interpolation's noise can make it far too light.", "Coordinates of k are in the reciprocal axes of the conventional cell.", "The remaining notes are on the crystal's structure and ground state.", "The gap of a halide in r²SCAN is typically 25 to 35% too narrow, by our tests."], "caution": "Some of these results are doubtful; see the notes after them.", "values": {"electron_mass_mₑ": 0.55, "electron_masses_by_direction_mₑ": {"in the ab plane": 0.55, "along c": 0.54}, "electron_density_of_states_mass_mₑ": 0.54, "effective_density_of_conduction_states_at_300_K_per_cm3": 1e+19, "conduction_bottom_at": "Γ", "distance_to_the_next_conduction_band_eV": 0.33, "hole_mass_mₑ": 4.0, "hole_masses_by_direction_mₑ": {"in the ab plane": "over 50", "along c": 1.4}, "hole_density_of_states_mass_mₑ": 19, "effective_density_of_valence_states_at_300_K_per_cm3": 2.1e+21, "valence_top_at": "zone-boundary point k = (0, 0, 1)", "distance_to_the_next_valence_band_eV": 0.0}, "structure": {"cell": {"a": 6.44, "c": 9.246}, "sites": [["Rb", "4b", 0, 0.5, 0], ["K", "2a", 0, 0, 0.2339], ["Zr", "2a", 0, 0, 0.7499], ["O", "2a", 0, 0, 0.9513], ["F", "2a", 0, 0, 0.5107], ["F", "8c", 0.2245, 0.2245, 0.7212]], "relaxed_in": "r²SCAN", "starting_structure": "a calculated one from the Materials Project"}, "ground_state": {"method": "r²SCAN", "program": "dft", "energy_above_hull_meV_per_atom": 32, "magnetic_order": "none"}, "notes_on_the_results": {"notes": ["Holes, whose edge lies at the zone-boundary point k = (0, 0, 1): 180 mₑ in the ab plane and 1.35 along c, with a harmonic mean of 3.99. Their density-of-states mass, with all bands and valleys, is 19.4 mₑ. At the edge's own wavevector, the next band lies 0.16 eV lower. Among the states within 0.1 eV of the edge, that vertical distance falls to zero.", "HSE06 puts the valence top at Γ, so the holes' masses may differ from these."]}, "run_times": {"this_property": ["r²SCAN single point with band energies, 2 runs (10 atoms, 75 k-points): 9 s (bands at 1 k-point) and 13 s (bands at 40 k-points) on 4 vCPUs (Intel Xeon).", "r²SCAN single point with band energies, 4 runs (10 atoms, 75 k-points): from 6 s (bands at 245 k-points) to 22 s (bands at 320 k-points) on 16 vCPUs, summing to 50 s.", "BoltzTraP2, band interpolation and Boltzmann transport (10 atoms, 5 bands, 484 irreducible k-points): 6 s on 4 vCPUs (Intel Xeon).", "Together these used 15 vCPU-minutes."]}}